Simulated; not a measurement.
{"material": "amorphous Si₅₄B₃₅Zr₁₁ oxynitride with 11% N", "family": "silicate glasses and oxynitrides", "design": {"base": "Si", "second": "B", "second_percent": 35, "third": "Zr", "third_percent": 11, "fourth": null, "fourth_percent": 0, "nitrogen": 11}, "nominal_atomic_percent": {"B": 12.82, "N": 6.97, "O": 56.4, "Si": 19.78, "Zr": 4.03}, "method": "One cell of this glass, which learned potentials quenched from the melt and DFT then relaxed. One cell's values scatter about the glass's. Springs kept the hot anions from pairing. So fast a quench leaves more disorder than a real glass has, and the composition may really crystallise or unmix. VASP then calculated the cells in r²SCAN+rVV10 at one k-point, without spin. A cell counts as relaxed if no force is over 0.15 eV/Å. A learned potential proposes how the ions follow a strain or a field, and directions in which it slides are pinned. That can leave one cell's modulus a fifth too high. The moduli are Voigt's averages, an upper bound. Neighbours are counted within 1.32 times the cation's usual distance to its three nearest anions, and their means are over the cations. The mean bond length averages each kind of bond's median. The formation energy is from the elements' crystals and molecules, whose runs had their own cutoff and k-meshes, with no correction. The electrons' responses are plain r²SCAN's. The spectrum is of independent electrons on a finer mesh, with the empty bands raised by HSE06's shift. Tauc's line is fitted where α is 30,000 to 200,000 per cm, and no gap is given where it ends well below the cells' lowest transitions. The index is at 633 nm, from ε∞ in a finite field, with that spectrum's dispersion.", "check_against_measurements": {"summary": "Against measurements on dense films and bulk glasses of oxides and oxynitrides, this method's mean error, and its root-mean-square error in a change, were: density 1% low and 5% (45 cases); Young's modulus 18% low and 21% (29 cases); index 1% high and 3% (34 cases); dielectric constant κ 3% low and 37% (76 cases); Tauc gap 13% low and 23% (31 cases, and 1 with no value). Over amorphous materials of all sorts, they were 1% high and 2% for 50 bond lengths, and 1% high and 13% for 53 coordination numbers. No formation energy or thermal conductivity was compared.", "properties": {"density": {"bar": "met", "least_change_taken_as_resolved": "12%"}, "Young's modulus": {"bar": "missed, with an error in a change of 21% (23% among films), against a bar of 11% and 64% for predicting no change", "least_change_taken_as_resolved": "26%"}, "refractive index": {"bar": "missed, with an error in a change of 4.1% among films, against a bar of 3.5% and 19% for predicting no change", "least_change_taken_as_resolved": "7%"}, "dielectric constant κ": {"bar": "missed, with an error in a change of 37% (45% among films), against a bar of 15% and 90% for predicting no change", "least_change_taken_as_resolved": "57%"}, "Tauc gap": {"bar": "missed, with an error in a change of 23%, against a bar of 9% and 39% for predicting no change", "least_change_taken_as_resolved": "26%"}, "mean bond length": {"bar": "missed, with an error in a change of 2.7% among films, against a bar of 2% and 22% for predicting no change", "least_change_taken_as_resolved": "4%"}, "mean coordination number": {"bar": "missed, with an error in a change of 13% (15% among films), against a bar of 10% and 69% for predicting no change", "least_change_taken_as_resolved": "17%"}}}, "caution": "Some of these results are doubtful; see the notes after them.", "atoms_in_the_cell": {"B": 13, "N": 7, "O": 57, "Si": 20, "Zr": 4}, "density_g_per_cm3": 2.476, "youngs_modulus_gpa": 59.639, "mean_coordination": 3.784, "mean_bond_length_angstrom": 1.632, "formation_energy_ev_per_atom": -2.685, "bulk_modulus_gpa": 37.37, "shear_modulus_gpa": 24.165, "failures": [], "structure_from_the_learned_potential": {"cubic_cell_side_angstrom": 11.122, "positions_angstrom": {"B": [[7.962, 4.871, 7.114], [2.3, 9.223, 9.179], [1.777, 9.13, 3.472], [0.76, 8.173, 10.826], [3.889, 1.426, 1.971], [8.423, 2.856, 1.737], [1.288, 6.379, 6.371], [4.662, 6.483, 4.663], [3.631, 6.75, 6.838], [9.575, 10.045, 2.495], [7.788, 7.797, 9.419], [0.826, 2.196, 5.814], [2.26, 2.299, 0.349]], "N": [[1.691, 8.017, 9.697], [4.662, 11.071, 9.607], [9.539, 8.656, 2.265], [11.098, 1.065, 5.53], [8.318, 8.785, 10.146], [4.889, 6.689, 6.163], [0.825, 7.437, 0.944]], "O": [[5.02, 8.387, 10.219], [4.724, 7.458, 3.719], [1.962, 10.481, 9.623], [5.731, 2.468, 10.215], [10.866, 9.07, 10.752], [8.672, 1.963, 4.934], [6.942, 4.129, 7.759], [8.821, 4.15, 1.864], [7.938, 4.688, 10.612], [5.002, 5.596, 10.259], [4.815, 0.962, 1.081], [2.734, 2.058, 1.594], [6.479, 0.633, 4.246], [3.439, 6.467, 8.174], [10.229, 10.769, 3.428], [2.824, 1.202, 7.87], [1.208, 3.144, 0.228], [9.505, 0.108, 10.305], [4.173, 3.349, 6.916], [6.733, 8.592, 4.918], [0.294, 3.332, 6.402], [2.817, 1.751, 10.36], [0.55, 5.93, 5.324], [8.657, 10.704, 1.624], [6.33, 9.176, 2.397], [10.904, 9.552, 5.761], [2.162, 2.183, 5.559], [8.764, 8.253, 6.817], [4.448, 0.942, 5.865], [8.814, 10.899, 6.428], [4.58, 9.996, 4.231], [9.116, 6.646, 0.955], [11.107, 3.484, 8.972], [3.377, 9.163, 8.318], [0.884, 6.281, 7.664], [9.424, 2.094, 7.478], [8.857, 2.131, 0.649], [7.562, 2.271, 2.584], [10.539, 4.921, 11.037], [4.579, 5.184, 4.33], [5.974, 9.163, 7.868], [0.923, 8.17, 3.959], [3.634, 6.984, 0.834], [1.744, 5.27, 9.893], [10.278, 9.729, 8.297], [1.631, 10.392, 3.997], [6.424, 3.203, 4.812], [2.511, 6.925, 6.042], [6.986, 0.287, 10.979], [2.148, 6.191, 2.945], [2.598, 8.815, 2.431], [7.437, 5.703, 6.173], [4.078, 1.309, 3.303], [10.661, 6.208, 2.977], [9.285, 4.703, 7.383], [6.41, 7.025, 0.763], [7.271, 6.839, 8.789]], "Si": [[3.413, 1.96, 6.564], [4.866, 9.448, 8.98], [5.005, 6.998, 11.083], [7.275, 2.029, 4.156], [0.183, 10.707, 4.682], [8.495, 0.588, 0.34], [1.966, 6.51, 8.89], [5.607, 8.829, 3.796], [9.463, 1.219, 6.112], [10.305, 3.454, 7.581], [2.383, 7.308, 1.765], [3.059, 0.553, 9.318], [0.61, 4.177, 10.279], [5.514, 0.94, 10.74], [9.083, 5.051, 0.541], [4.876, 0.44, 4.402], [0.846, 6.541, 3.866], [9.666, 9.554, 6.8], [9.743, 9.715, 9.797], [10.416, 7.306, 1.808]], "Zr": [[6.833, 7.754, 6.675], [7.691, 8.487, 1.179], [5.521, 4.47, 5.95], [6.304, 4.27, 9.685]]}}, "structure_relaxed_by_dft": {"cubic_cell_side_angstrom": 11.169, "positions_angstrom": {"B": [[7.98, 4.889, 7.171], [2.313, 9.255, 9.214], [1.781, 9.173, 3.486], [0.764, 8.207, 10.856], [3.917, 1.439, 1.966], [8.464, 2.869, 1.745], [1.306, 6.422, 6.389], [4.679, 6.53, 4.698], [3.652, 6.791, 6.87], [9.612, 10.075, 2.51], [7.832, 7.825, 9.459], [0.816, 2.191, 5.842], [2.284, 2.325, 0.336]], "N": [[1.692, 8.049, 9.723], [4.683, 11.11, 9.655], [9.576, 8.685, 2.267], [11.136, 1.058, 5.555], [8.358, 8.813, 10.192], [4.907, 6.737, 6.194], [0.835, 7.479, 0.934]], "O": [[5.074, 8.427, 10.277], [4.752, 7.503, 3.747], [1.979, 10.519, 9.646], [5.747, 2.468, 10.278], [10.918, 9.109, 10.785], [8.692, 1.979, 4.996], [6.952, 4.16, 7.824], [8.858, 4.17, 1.845], [7.956, 4.725, 10.652], [5.032, 5.641, 10.301], [4.83, 0.941, 1.08], [2.782, 2.111, 1.58], [6.506, 0.653, 4.265], [3.445, 6.489, 8.207], [10.265, 10.793, 3.452], [2.867, 1.199, 7.901], [1.231, 3.173, 0.202], [9.532, 0.091, 10.356], [4.193, 3.357, 6.93], [6.752, 8.635, 4.955], [0.272, 3.33, 6.425], [2.816, 1.736, 10.4], [0.576, 5.967, 5.333], [8.702, 10.74, 1.63], [6.372, 9.213, 2.415], [10.942, 9.588, 5.79], [2.158, 2.183, 5.605], [8.797, 8.285, 6.842], [4.458, 0.955, 5.866], [8.852, 10.935, 6.45], [4.61, 10.05, 4.238], [9.161, 6.675, 0.951], [11.152, 3.513, 9.0], [3.413, 9.183, 8.374], [0.897, 6.316, 7.683], [9.477, 2.08, 7.524], [8.874, 2.12, 0.658], [7.63, 2.293, 2.629], [10.571, 4.936, 11.065], [4.595, 5.222, 4.367], [6.009, 9.193, 7.918], [0.924, 8.207, 3.968], [3.656, 7.042, 0.834], [1.739, 5.302, 9.925], [10.299, 9.765, 8.331], [1.626, 10.433, 4.023], [6.44, 3.22, 4.837], [2.53, 6.975, 6.069], [7.012, 0.281, 11.034], [2.163, 6.236, 2.948], [2.603, 8.856, 2.441], [7.447, 5.725, 6.23], [4.105, 1.315, 3.302], [10.72, 6.244, 2.969], [9.302, 4.693, 7.425], [6.444, 7.041, 0.785], [7.305, 6.88, 8.811]], "Si": [[3.427, 1.963, 6.586], [4.898, 9.484, 9.036], [5.038, 7.036, 11.143], [7.31, 2.047, 4.19], [0.172, 10.744, 4.705], [8.524, 0.573, 0.347], [1.972, 6.542, 8.922], [5.638, 8.874, 3.814], [9.502, 1.214, 6.149], [10.342, 3.457, 7.614], [2.392, 7.35, 1.761], [3.077, 0.548, 9.355], [0.609, 4.204, 10.311], [5.537, 0.93, 10.789], [9.117, 5.081, 0.529], [4.901, 0.451, 4.406], [0.854, 6.576, 3.868], [9.701, 9.587, 6.829], [9.779, 9.745, 9.842], [10.466, 7.346, 1.802]], "Zr": [[6.857, 7.793, 6.712], [7.729, 8.512, 1.188], [5.54, 4.494, 5.976], [6.312, 4.276, 9.746]]}}, "notes_on_the_results": {"known_limit": "Over the 6 cells of amorphous Si₅₄B₃₅Zr₁₁ oxynitride with 11% N, 8 of the 78 B atoms have only two neighbours. The learned potential's fast quench often leaves such atoms, so boron's coordination here, and the properties that depend on it, needn't be a real glass's."}, "run_times": ["melt and quench on the learned potential PET-MAD-S 1.6 (with VASP's single points, to correct its pressure), 6 runs (101 atoms): 6,132 to 7,304 s each on 4 vCPUs (AMD EPYC).", "r²SCAN+rVV10 relaxation in VASP, 6 runs (101 atoms): 350 to 1,291 s each on 16 vCPUs (AMD EPYC, Intel Xeon).", "r²SCAN response to a field in VASP, 4 runs (101 atoms): 1,532 to 2,177 s each on 16 vCPUs (AMD EPYC).", "r²SCAN+rVV10 force constants in VASP, 4 runs (101 atoms): 395 to 684 s each on 16 vCPUs (AMD EPYC).", "r²SCAN+rVV10 elastic constants in VASP, 6 runs (101 atoms): 622 to 2,569 s each on 16 vCPUs (AMD EPYC, Intel Xeon).", "HSE06 levels in VASP, 4 runs (101 atoms): 143 to 188 s each on 16 vCPUs (AMD EPYC).", "r²SCAN optical spectrum in VASP, 4 runs (101 atoms): 435 to 969 s each on 16 vCPUs (AMD EPYC).", "r²SCAN response to a field in VASP (again, by damped steps, as the Born charges had missed their sum rule), 2 runs (101 atoms): 1,856 to 1,868 s each on 16 vCPUs (Intel Xeon)."]}